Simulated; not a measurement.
{"material": "amorphous SiO₂/largely crystalline HfO₂ with an oxide layer of 75% Tl and 25% Ti", "family": "dipole layers between amorphous silica and largely crystalline hafnia", "design": {"dopant": "Tl", "codopant": "Ti", "share": 25}, "added_cations_1e14_per_cm2": {"Ti": 1.81, "Tl": 5.44}, "method": "Learned potentials made this structure. NEP89 quenched the two films, and PET-MAD relaxed them, and then, with every mass set to 25 u, melted the middle of the stack at 5000 K, held it at 3200 K for 4.5 ps, cooled it to 1400 K in 9 ps and then to 100 K, and relaxed it. r²SCAN at 500 eV (PAW, Γ point, dipole correction) then relaxed it for up to 12 steps, towards 0.12 eV/Å. Atoms tagged 0 stayed where the potentials put them, and those tagged 2 moved as one body. The undoped stacks' and crystalline oxides' values were calculated beforehand in the DFT code, with the same PAW files. A threshold shift is the vacuum step of a blank, which is the same stack with a layer of HfO₂, less this stack's.", "check_against_measurements": "This method missed its check: for six elements, differences between mean shifts were 0.32 V off, where 0.25 was allowed and predicting no change gives 0.44. That supports a large change's direction, and not its size. The other quantities are unchecked. Measured with Ti alone, in other stacks: about +0.25 V for 1 nm of its oxide (Maeng et al., Applied Physics Letters 96, 082905, 2010). No measured shift was compared for Tl.", "limits": "There is no silicon channel, gate metal or fixed charge, and the layer was put at the interface by hand. The potentials have no explicit long-range electrostatics. PET-MAD's energies favour large dipoles more than r²SCAN's do, so it probably exaggerates differences between layers. The slab's free faces can set its gap. The melt's height is fixed by an assumed volume for each oxide, which the added thickness mostly repeats.", "note": "This is one small glass. Its step scatters from glass to glass by 0.6 to 1.2 V, depending on the layer, so only the mean of many is a prediction. A state's shares are as the DFT code divides it among the atoms, and another division would give other shares.", "zero_of_the_shifts": "The blank only adds HfO₂ to HfO₂, which should shift nothing, yet its vacuum step lies 0.26 ± 0.05 V from that of the stack with no layer, for an unknown cause. So the zero of these shifts is unsure by about that much, and those from the blank were mostly more negative than the measured ones.", "threshold_shift_of_all_cells_V": {"mean": -0.962, "standard_error": 0.072, "cells": 125, "mean_from_the_stack_with_no_layer": -0.69}, "r2SCAN": {"vacuum_step_hafnia_less_silica_eV": -0.81, "slab_gap_eV": 3.342, "highest_filled_state_shares": {"O": 0.63, "Si": 0.01, "Hf": 0.02, "Tl": 0.33, "Ti": 0.01}, "lowest_empty_state_shares": {"O": 0.22, "Si": 0.0, "Hf": 0.04, "Tl": 0.0, "Ti": 0.73}, "threshold_shift_V": -0.586, "largest_force_left_eV_per_angstrom": 0.116, "dopants": {"Ti": {"effective_coordination_number": 4.05, "oxygen_bond_angstrom": 1.873, "share_of_its_oxygens_on_Si": 0.33, "share_of_its_oxygens_on_Hf": 0.56}, "Tl": {"effective_coordination_number": 3.9, "oxygen_bond_angstrom": 2.671, "share_of_its_oxygens_on_Si": 0.54, "share_of_its_oxygens_on_Hf": 0.54}}, "Si_O_Si_bridges": 45, "oxygens_on_one_Si": 7, "O_O_bonds": 0}, "structure_from_the_learned_potentials": {"cell_angstrom": [10.5, 10.5, 29.0], "elements": "O O Si O Si O O O O O Si Si O O O O O O O Si O O Si O O O O O Si O O O O Si O Si O Si O O Si O O O Si O O O Si O Si Si Si Si Si O O O O O O O O O Si Si Si Si O Si O Si O O O Hf O O O O O O O Hf Hf O O O O O Hf Hf O O O O O O Hf Hf O O Hf O Hf O O Hf Hf O Hf Hf O O Hf O Hf O O Hf O O O O O O Hf O Hf O O Hf O O O Hf O Hf Hf O O Hf Hf O Tl O Tl Tl Tl O Tl O O O O Tl O Ti Ti", "tags": "111011001000011111000100110010101011101010011011010000000011000001111111212212121112222111212211112111111221122112221222212122221122111211222112111111111111111", "positions_angstrom": [[2.238, 3.44, 12.088], [10.211, 4.666, 9.474], [1.206, 0.737, 9.263], [2.556, 7.418, 8.672], [0.553, 0.871, 14.995], [10.339, 2.099, 11.86], [2.048, 0.667, 7.845], [3.734, 3.728, 5.911], [1.171, 9.658, 9.758], [0.396, 8.59, 7.627], [4.088, 7.032, 8.322], [5.14, 9.681, 6.792], [4.251, 5.845, 7.234], [0.567, 1.754, 16.35], [3.87, 9.675, 10.468], [0.975, 1.964, 13.896], [0.224, 7.289, 9.874], [0.804, 5.582, 11.693], [7.866, 5.01, 7.522], [4.957, 4.532, 6.596], [5.914, 10.472, 7.994], [8.337, 10.391, 9.041], [1.022, 4.642, 8.485], [4.654, 8.32, 7.532], [8.119, 1.741, 10.776], [6.451, 9.078, 10.251], [7.579, 8.41, 7.823], [7.849, 2.363, 8.262], [8.002, 0.83, 14.922], [9.134, 9.117, 5.75], [9.535, 0.209, 14.905], [1.551, 3.405, 7.573], [7.125, 4.264, 9.882], [1.189, 8.236, 8.975], [5.448, 10.34, 12.48], [10.195, 5.926, 10.545], [4.963, 7.809, 12.004], [7.139, 3.821, 8.342], [3.524, 5.633, 11.736], [9.204, 5.132, 5.379], [2.193, 4.818, 11.276], [6.347, 9.361, 5.717], [3.873, 10.435, 6.119], [2.22, 4.79, 9.618], [5.178, 9.281, 11.278], [7.524, 7.031, 5.636], [6.166, 5.527, 11.848], [1.849, 1.522, 10.512], [2.306, 0.413, 6.261], [2.782, 0.89, 12.704], [7.704, 5.474, 5.974], [7.001, 9.549, 8.817], [0.225, 5.644, 5.767], [2.143, 3.384, 6.031], [7.676, 8.526, 6.197], [5.615, 3.677, 7.812], [6.231, 4.824, 5.567], [2.024, 1.841, 5.528], [4.887, 6.572, 9.657], [10.275, 1.459, 8.986], [0.423, 7.21, 5.311], [0.58, 5.734, 7.361], [1.295, 9.807, 5.596], [1.266, 4.502, 5.202], [0.193, 8.676, 6.036], [4.892, 6.38, 11.275], [7.563, 4.918, 11.274], [8.688, 1.419, 9.292], [8.685, 6.092, 11.086], [8.761, 2.282, 12.162], [8.252, 3.851, 12.275], [1.506, 1.956, 12.256], [9.199, 6.907, 21.963], [2.057, 10.382, 17.832], [7.449, 9.66, 23.737], [5.702, 8.371, 23.357], [3.958, 0.254, 20.108], [2.203, 4.387, 21.773], [4.085, 7.728, 16.418], [3.953, 1.977, 23.796], [9.147, 5.474, 17.951], [4.207, 9.929, 15.342], [2.307, 5.532, 18.086], [9.205, 3.128, 23.361], [0.45, 0.543, 22.262], [5.707, 4.379, 21.776], [0.455, 1.977, 23.79], [6.057, 0.086, 17.778], [0.497, 0.225, 20.119], [7.118, 3.106, 19.141], [9.2, 8.372, 23.355], [9.255, 9.27, 19.671], [3.946, 9.661, 23.731], [7.45, 7.22, 23.784], [4.12, 3.223, 19.304], [9.22, 0.084, 18.123], [3.994, 5.641, 20.156], [4.026, 8.264, 19.924], [7.451, 5.788, 22.257], [7.665, 1.388, 18.211], [7.413, 0.383, 20.091], [1.56, 2.672, 19.011], [5.68, 9.603, 19.672], [9.437, 2.608, 18.583], [2.314, 9.436, 19.716], [3.948, 7.222, 23.783], [3.951, 4.417, 23.729], [2.385, 4.282, 19.637], [0.479, 1.263, 18.286], [0.446, 9.663, 23.728], [3.949, 5.79, 22.257], [7.438, 6.989, 18.228], [7.496, 5.569, 20.079], [7.455, 1.975, 23.798], [3.951, 0.543, 22.269], [0.452, 4.418, 23.724], [4.031, 6.9, 18.377], [5.705, 9.63, 21.778], [2.202, 6.91, 21.959], [5.705, 3.126, 23.364], [2.204, 1.658, 21.975], [7.055, 7.707, 16.271], [5.7, 6.904, 21.967], [2.286, 7.999, 18.24], [2.198, 9.633, 21.773], [9.203, 4.382, 21.774], [2.204, 3.129, 23.359], [5.704, 1.654, 21.982], [2.393, 8.884, 16.333], [9.239, 7.94, 18.065], [9.202, 1.658, 21.977], [7.452, 0.54, 22.27], [0.397, 5.297, 19.984], [0.487, 8.166, 19.842], [0.87, 7.525, 16.299], [2.2, 8.374, 23.352], [7.852, 1.868, 16.185], [5.661, 4.354, 19.657], [0.45, 5.792, 22.251], [7.455, 4.416, 23.732], [9.195, 9.633, 21.776], [9.076, 4.312, 19.567], [0.502, 6.845, 18.221], [0.451, 7.222, 23.779], [2.11, 8.951, 12.162], [5.713, 5.623, 18.081], [3.879, 1.824, 17.233], [9.597, 3.862, 15.763], [4.958, 4.453, 14.625], [6.923, 10.146, 15.131], [9.281, 7.969, 14.874], [7.453, 8.298, 19.828], [5.688, 8.21, 18.163], [4.857, 2.109, 14.297], [1.492, 10.069, 14.981], [4.398, 1.646, 10.293], [8.058, 1.621, 13.471], [4.315, 0.571, 13.797], [5.802, 9.06, 16.333]]}, "structure_after_r2SCAN": {"cell_angstrom": [10.5, 10.5, 29.0], "elements": "O O Si O Si O O O O O Si Si O O O O O O O Si O O Si O O O O O Si O O O O Si O Si O Si O O Si O O O Si O O O Si O Si Si Si Si Si O O O O O O O O O Si Si Si Si O Si O Si O O O Hf O O O O O O O Hf Hf O O O O O Hf Hf O O O O O O Hf Hf O O Hf O Hf O O Hf Hf O Hf Hf O O Hf O Hf O O Hf O O O O O O Hf O Hf O O Hf O O O Hf O Hf Hf O O Hf Hf O Tl O Tl Tl Tl O Tl O O O O Tl O Ti Ti", "tags": "111011001000011111000100110010101011101010011011010000000011000001111111212212121112222111212211112111111221122112221222212122221122111211222112111111111111111", "positions_angstrom": [[2.496, 3.554, 11.967], [10.211, 4.667, 9.469], [1.229, 0.731, 9.251], [2.556, 7.418, 8.672], [1.124, 0.96, 14.937], [10.58, 2.566, 11.714], [2.048, 0.667, 7.845], [3.734, 3.728, 5.911], [1.194, 9.661, 9.755], [0.396, 8.59, 7.627], [4.088, 7.032, 8.322], [5.14, 9.681, 6.792], [4.251, 5.845, 7.234], [1.335, 1.944, 16.199], [3.971, 9.705, 10.485], [1.175, 1.969, 13.696], [0.227, 7.295, 9.869], [0.799, 5.585, 11.685], [7.866, 5.01, 7.522], [4.957, 4.532, 6.596], [5.914, 10.472, 7.994], [8.318, 10.421, 9.049], [1.022, 4.642, 8.485], [4.654, 8.32, 7.532], [8.326, 1.786, 10.803], [6.513, 9.026, 10.24], [7.579, 8.41, 7.823], [7.849, 2.363, 8.262], [8.667, 1.001, 14.923], [9.134, 9.117, 5.75], [10.138, 0.257, 14.982], [1.551, 3.405, 7.573], [7.144, 4.275, 9.874], [1.189, 8.236, 8.975], [5.665, 10.413, 12.416], [10.19, 5.933, 10.533], [5.073, 7.873, 12.044], [7.139, 3.821, 8.342], [3.474, 5.875, 11.699], [9.204, 5.132, 5.379], [2.234, 4.94, 11.231], [6.347, 9.361, 5.717], [3.873, 10.435, 6.119], [2.229, 4.868, 9.58], [5.289, 9.323, 11.286], [7.524, 7.031, 5.636], [6.141, 5.542, 11.819], [1.918, 1.519, 10.466], [2.306, 0.413, 6.261], [3.093, 1.109, 12.555], [7.704, 5.474, 5.974], [7.001, 9.549, 8.817], [0.225, 5.644, 5.767], [2.143, 3.384, 6.031], [7.676, 8.526, 6.197], [5.615, 3.677, 7.812], [6.231, 4.824, 5.567], [2.024, 1.841, 5.528], [4.924, 6.621, 9.648], [10.306, 1.444, 8.945], [0.423, 7.21, 5.311], [0.58, 5.734, 7.361], [1.295, 9.807, 5.596], [1.266, 4.502, 5.202], [0.193, 8.676, 6.036], [4.914, 6.476, 11.268], [7.557, 4.962, 11.254], [8.726, 1.435, 9.283], [8.675, 6.134, 11.046], [9.024, 2.471, 12.101], [8.249, 3.919, 12.268], [1.721, 2.099, 12.11], [10.211, 7.288, 21.89], [3.005, 10.752, 17.736], [8.461, 10.041, 23.664], [6.714, 8.752, 23.284], [4.95, 0.628, 20.034], [3.216, 4.768, 21.7], [5.067, 8.102, 16.343], [4.965, 2.358, 23.723], [10.112, 5.806, 17.877], [4.792, 10.368, 15.313], [3.335, 5.896, 18.03], [10.217, 3.509, 23.288], [1.463, 0.924, 22.19], [6.719, 4.76, 21.704], [1.467, 2.358, 23.717], [6.995, 0.421, 17.763], [1.509, 0.635, 20.032], [8.12, 3.456, 19.112], [10.212, 8.753, 23.283], [10.246, 9.627, 19.612], [4.958, 10.042, 23.658], [8.462, 7.6, 23.711], [5.107, 3.577, 19.248], [10.186, 0.429, 18.07], [4.997, 6.011, 20.088], [4.995, 8.63, 19.874], [8.463, 6.169, 22.184], [8.624, 1.721, 18.18], [8.41, 0.741, 20.035], [2.524, 3.117, 18.738], [6.658, 9.956, 19.617], [10.394, 2.957, 18.462], [3.3, 9.82, 19.641], [4.96, 7.602, 23.71], [4.963, 4.798, 23.656], [3.389, 4.619, 19.555], [1.448, 1.627, 18.182], [1.459, 10.043, 23.655], [4.961, 6.171, 22.184], [8.438, 7.311, 18.223], [8.5, 5.932, 20.007], [8.467, 2.356, 23.725], [4.964, 0.924, 22.196], [1.465, 4.799, 23.652], [5.004, 7.242, 18.344], [6.717, 10.011, 21.706], [3.214, 7.291, 21.886], [6.717, 3.506, 23.291], [3.216, 2.038, 21.902], [8.023, 8.015, 16.25], [6.713, 7.284, 21.894], [3.274, 8.37, 18.169], [3.21, 10.014, 21.7], [10.215, 4.763, 21.701], [3.216, 3.51, 23.286], [6.716, 2.035, 21.909], [3.293, 9.246, 16.269], [10.232, 8.276, 18.036], [10.214, 2.039, 21.904], [8.465, 0.921, 22.197], [1.394, 5.661, 19.9], [1.496, 8.544, 19.794], [1.83, 7.785, 16.258], [3.212, 8.754, 23.28], [8.626, 2.103, 16.132], [6.654, 4.698, 19.589], [1.462, 6.173, 22.178], [8.468, 4.797, 23.659], [10.207, 10.014, 21.704], [10.066, 4.652, 19.478], [1.494, 7.186, 18.189], [1.464, 7.603, 23.706], [2.234, 9.122, 12.148], [6.698, 5.967, 18.024], [4.956, 2.113, 17.114], [10.408, 4.07, 15.613], [5.154, 4.643, 14.468], [7.532, 10.381, 15.073], [10.242, 8.065, 14.843], [8.449, 8.657, 19.786], [6.674, 8.519, 18.152], [5.241, 2.373, 13.968], [2.171, 10.247, 14.883], [4.529, 1.71, 10.284], [8.64, 1.714, 13.465], [4.611, 0.812, 13.686], [6.692, 9.246, 16.316]]}, "run_times": ["melt and quench of 2 cells with the learned potential PET-MAD, 64 runs (159 atoms): 1,997 to 5,311 s each on 4 vCPUs (AMD EPYC, Intel Xeon).", "r²SCAN relaxation, 125 runs (159 atoms): 112 to 1,273 s each on 16 vCPUs (AMD EPYC, Intel Xeon).", "HSE06 single point, 4 runs (159 atoms): 459 to 720 s each on 16 vCPUs (AMD EPYC)."]}